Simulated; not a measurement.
{"formula": "CaCuSb2", "space_group": "P4/nmm", "property": "relaxed structure and formation energy", "method": {"name": "r²SCAN", "program": "dft", "known_error": "On compounds other than oxides and halides in our tests, it missed measured formation enthalpies by 0.06 eV per atom and volumes by 1.6% on average. Its competing phases and elements may have used any of our builds. Put on one zero, their energies agreed within 0.13 meV per atom in nine of ten, but about one magnetic run in fifty ended in another state."}, "notes": ["A learned potential took the relaxation's first steps, and DFT finished it. No distortion of lower symmetry was looked for, except any that an order of spins or orbitals brings, so the crystal may be unstable against one.", "The values with spin–orbit coupling rest on a further run, with no atom moved. All the others leave it out.", "The hull is built from a list of measured and predicted phases of these elements, in the same method. Most of those were relaxed by a learned potential and then loosely by DFT, which in a few left the potential's cell as it was.", "In our tests the cohesive energies of 22 transition metals missed by 0.4 eV per atom on average, and a compound carries its elements' errors in proportion.", "The states at the Fermi level are averaged over about 0.1 eV.", "A label such as Sb1 counts that element's sites, in the structure's order.", "The formation energy is relative to fcc Ca, fcc Cu and rhombohedral Sb.", "Our list of phases has no other structure of this formula, so none was compared."], "structure": {"origin_choice": 2, "cell": {"a": 4.352, "c": 10.141}, "sites": [["Ca", "2c", 0.25, 0.25, 0.2455], ["Cu", "2a", 0.75, 0.25, 0], ["Sb", "2b", 0.75, 0.25, 0.5], ["Sb", "2c", 0.25, 0.25, 0.8571]], "relaxed_in": "r²SCAN", "before_relaxation": {"source": "a calculated one from the Alexandria database", "space_group": "P4/nmm", "origin_choice": 2, "cell": {"a": 4.396, "c": 10.019}, "sites": [["Ca", "2c", 0.25, 0.25, 0.242], ["Cu", "2a", 0.75, 0.25, 0], ["Sb", "2b", 0.75, 0.25, 0.5], ["Sb", "2c", 0.25, 0.25, 0.8518]]}}, "values": {"formation_energy_eV_per_atom": -0.549, "energy_above_hull_meV_per_atom": 44, "cohesive_energy_eV_per_atom": 3.32, "band_gap_eV": 0.0, "states_at_fermi_level_per_eV_per_atom": 0.4, "unenhanced_sommerfeld_coefficient_mJ_per_K2_per_mol_of_atoms": 0.93, "density_g_per_cm3": 6.0, "volume_Å3_per_atom": 24.01, "magnetic_order": "none", "formation_energy_with_spin_orbit_eV_per_atom": -0.552, "band_gap_with_spin_orbit_eV": 0.0, "states_at_fermi_level_with_spin_orbit_per_eV_per_atom": 0.41, "dimensions_of_bonding": 3, "is_polar": false, "nearest_neighbours_Å": {"Cu–Sb": 2.61, "Sb–Sb": 3.08, "Ca–Sb": 3.25}, "neighbours": {"Ca": "8 Sb (4 at 3.25 and 4 at 3.38 Å) and 4 Cu at 3.31 Å [distorted cuboctahedron; 1 more Sb at 3.94 Å]", "Cu": "4 Sb at 2.61 Å, 4 Cu at 3.08 Å and 4 Ca at 3.31 Å", "Sb1": "4 Sb at 3.08 Å and 4 Ca at 3.38 Å", "Sb2": "4 Cu at 2.61 Å and 4 Ca at 3.25 Å"}, "lowest_mixture_of_other_formulas": [{"formula": "CaCuSb", "space_group": "P6_3/mmc", "share_of_atoms": 0.75, "formation_energy_eV_per_atom": -0.791, "structure_is_from": "the Materials Project"}, {"formula": "Sb", "share_of_atoms": 0.25}], "energy_above_that_mixture_meV_per_atom": 44}, "notes_on_the_results": {"notes": ["The relaxed crystal is itself among the listed phases, one from Alexandria.", "No moments survive from a start with parallel spins."]}, "run_times": {"relaxation_and_ground_state": ["The learned potential PET-MAD, first guess at the structure, which DFT may not use (8 atoms): 11 s on 4 vCPUs (AMD EPYC).", "r²SCAN single point, 4 runs (8 atoms): from 9 s (192 k-points, light settings) to 16 s (486 k-points) on 4 vCPUs (AMD EPYC), summing to 49 s.", "r²SCAN relaxation (8 atoms, 196 k-points, 6 steps): 24 s on 4 vCPUs (AMD EPYC).", "r²SCAN relaxation (8 atoms, 486 k-points, 5 steps): 12 s on 16 vCPUs (AMD EPYC).", "r²SCAN single point with band energies (8 atoms, 256 k-points, bands at 126 k-points): 10 s on 16 vCPUs (AMD EPYC).", "r²SCAN single point with density of states (8 atoms, 147 k-points, 1,176-point k-mesh for the density of states): 16 s on 4 vCPUs (AMD EPYC).", "r²SCAN+SOC single point with density of states (8 atoms, 147 k-points, 1,176-point k-mesh for the density of states): 25 s on 16 vCPUs (AMD EPYC).", "Together these used 19 vCPU-minutes."]}}